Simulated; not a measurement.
{"material": "amorphous Hf₅₉Al₁₈Zr₁₈Ti₅ oxide", "nominal_atomic_percent": {"Al": 6.19, "Hf": 20.27, "O": 65.64, "Ti": 1.72, "Zr": 6.19}, "how_its_cells_were_made": "The learned potential PET-MAD-S 1.6 cooled 6 melts of about 99 atoms (starting temperature 3900 to 4400 K) at 86 to 96 K/ps, with its pressure corrected to DFT's, to 45% of their starting temperature, and then to 300 K in a few ps. VASP, in r²SCAN+rVV10 without spin, then relaxed each glass's atoms and volume at 0 K. Springs kept the hot anions from pairing. So fast a quench leaves more disorder than a real glass has, and the composition may really crystallise or unmix.", "cells": 6, "density": {"method": "The volume that VASP's r²SCAN+rVV10 gave after the learned potential's quench.", "known_error": "It was 4% from the measured density (root mean square) in 45 oxide glasses and dense films.", "g_per_cm3": 7.6}, "thermal_conductivity": {"method": "Calculated by the harmonic theory of Allen and Feldman, in r²SCAN+rVV10 without spin, by our plane-wave PAW DFT code. That relaxed each cell's atoms again at its volume, to 0.003 eV/Å, and found its force constants by perturbation theory, at 500 eV and Γ. They were interpolated to 4×4×4 wavevectors, with the long-ranged forces of the Born charges. A mode's diffusivity sums its couplings to the others by the heat flux, and we gave that sum's delta function a Gaussian's standard deviation of 1.2 meV, which is four spacings of the lower half of the modes. The modes have Bose–Einstein statistics, and the structure is frozen at every temperature. Anharmonicity, the long free paths of sound waves, any electrons' heat and a film's interfaces are left out.", "known_error": "It usually reads low, and it failed its check on films. For about 55 bulk oxide glasses at room temperature, it gave a median 0.8 of the measured value, and 0.65 to 1.1 for eight in ten. About a quarter of those were measured as diffusivities, which we multiplied by our own heat capacities. For 19 oxide and nitride films the median was 0.8 too, but that range was 0.5 to 1.6, and it predicted the changes between one laboratory's films no better than assuming none. In–Zn and In–Ga–Zn oxides read 0.45 to 0.75, and no oxide of Hf or Zr could be checked. Other temperatures are nearly unchecked, and the cold values can be much lower still, as Si₃N₄'s was at 100 K.", "numerical_tests": "In tests on three to fourteen oxide cells each, other k-points, a higher cutoff or HSE06 moved the value at 300 K by under 2%. Twice the atoms moved Al₂O₃'s by 2%, and SiO₂'s by −1 ± 8%. VASP's force constants, with our own sum, agreed within 3% in two cells.", "cautions": ["Some of these results are doubtful; see the notes after them."], "at_300_k_w_per_m_k": 0.88, "its_standard_error_over_the_cells": 0.02, "by_cell_at_300_k_w_per_m_k": {"1": 0.894, "2": 0.838, "3": 0.842, "4": 0.906, "5": 0.944, "6": 0.855}, "thermal_diffusivity_at_300_k_mm2_per_s": 0.344, "by_temperature_w_per_m_k": {"100 K": 0.4, "150 K": 0.573, "200 K": 0.707, "250 K": 0.807, "300 K": 0.88, "400 K": 0.972, "500 K": 1.02, "600 K": 1.06}, "notes_on_the_results": {"cautions": ["In cell 2, some interpolated modes away from Γ are imaginary, and are left out."]}}, "minimum_thermal_conductivity": {"method": "Cahill and Pohl's formula, for comparison, with the speeds of sound from Voigt's averages of VASP's r²SCAN+rVV10 elastic constants. For those a learned potential proposed how the ions follow a strain.", "known_error": "For about 75 oxides and nitrides, the value at 300 K was a median 1.0 times the measured one, and 0.7 to 1.6 for eight in ten. Such cells' Young's moduli average about a fifth under the measured ones, so the speeds are probably a tenth low.", "longitudinal_and_transverse_speeds_km_per_s": [5.3, 2.79], "at_300_k_w_per_m_k": 1.0, "at_high_temperature_w_per_m_k": 1.2}, "thermodynamics": {"method": "Our harmonic sums over the same r²SCAN+rVV10 modes of our DFT code, at constant volume.", "known_error": "They weren't checked against measurements. They leave out anharmonicity, expansion, the glass transition and the configurational entropy.", "heat_capacity_j_per_g_k": {"100 K": 0.132, "150 K": 0.202, "200 K": 0.26, "250 K": 0.304, "300 K": 0.336, "400 K": 0.378, "500 K": 0.402, "600 K": 0.417}, "vibrational_entropy_at_300_k_j_per_k_and_mole_of_atoms": 18.8, "zero_point_energy_mev_per_atom": 71.6}, "vibrations": {"method": "Our sums over the same harmonic r²SCAN+rVV10 modes and Allen–Feldman diffusivities of our DFT code, with the cells pooled. A participation ratio is 1 where all atoms share a mode's energy equally.", "known_error": "They weren't checked against measurements. In four cells of various glasses, VASP's wavenumbers agreed within about 5 cm⁻¹ (root mean square). So small a cell describes the lowest band poorly, and overstates a localised mode's participation ratio.", "columns": ["per cent of the modes", "their mean diffusivity in mm²/s", "per cent of the conductivity at 300 K", "their mean participation ratio at Γ", "per cent of the infrared intensity at Γ, by the Born charges of every cell"], "by_wavenumber_per_cm": {"0 to 50": [1.5, 0.902, 5.2, 0.17, 0.1], "50 to 100": [6.8, 0.491, 13.0, 0.22, 0.8], "100 to 150": [8.8, 0.381, 12.7, 0.24, 1.3], "150 to 200": [8.2, 0.347, 10.6, 0.33, 3.3], "200 to 250": [8.0, 0.306, 8.7, 0.38, 6.1], "250 to 300": [7.1, 0.3, 7.2, 0.4, 8.4], "300 to 350": [7.2, 0.311, 7.2, 0.39, 14.1], "350 to 400": [7.1, 0.317, 6.9, 0.38, 10.5], "400 to 450": [7.2, 0.322, 6.6, 0.38, 12.6], "450 to 500": [7.2, 0.308, 5.8, 0.36, 11.2], "500 to 550": [6.5, 0.297, 4.6, 0.34, 8.6], "550 to 600": [5.7, 0.287, 3.5, 0.31, 6.8], "600 to 650": [4.4, 0.289, 2.5, 0.3, 4.8], "650 to 700": [3.9, 0.308, 2.1, 0.29, 3.1], "700 to 750": [3.7, 0.288, 1.7, 0.26, 2.8], "750 to 800": [3.2, 0.224, 1.0, 0.2, 2.4], "800 to 850": [2.2, 0.187, 0.5, 0.13, 1.6], "850 to 900": [1.2, 0.099, 0.1, 0.07, 1.3], "900 to 950": [0.1, 0.151, 0.0, 0.02, 0.1]}}, "dielectric_response": {"method": "Perturbation theory in r²SCAN+rVV10 by our DFT code, on a shifted 2×2×2 mesh, with the ions' part from the harmonic modes at Γ. One soft mode can dominate that part in a cell, so these are medians over every cell.", "known_error": "These weren't themselves checked against measurements. In 356 oxide cells both constants were a median 2% above those of a method in VASP, whose static constant erred by about 25% against measured oxides. That one was 1.6 to 1.8 times too high for five of nine films with much La or Zr, and only 0.4 to 0.6 of the four highest measured constants, those of Nb₂O₅, SrTa₂O₆, LaLuO₃ and a bismuth borate.", "electronic_dielectric_constant": 4.3, "static_dielectric_constant": 19.8, "mean_born_charges_e": {"Al": 3.05, "Hf": 4.98, "O": -2.43, "Ti": 4.7, "Zr": 5.13}}, "run_times": ["r²SCAN+rVV10 relaxation, perturbation theory with a field and Allen–Feldman sums in our DFT code, 6 runs (99 atoms): 559 to 830 s each on 16 vCPUs (AMD EPYC)."]}